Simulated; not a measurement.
{"formula": "Ca3Au4Al2", "space_group": "C2/m", "property": "electric field gradients and quadrupole couplings", "method": {"name": "r²SCAN", "program": "dft", "known_error": "These runs use's own PAW data, which differ from the ground state's."}, "notes": ["The gradients are for atoms at rest. Vzz is the tensor's principal value of largest size. A coupling is the size of eQVzz/h, for the isotope's tabulated quadrupole moment Q (Stone, IAEA, INDC(NDS)-0833, 2021). A site's number counts its element's sites in the structure's order.", "Spin–orbit coupling is left out, which can move the gradients at and beside Au. In our tests it moved some heavy elements' by next to nothing, and Bi's in Bi₂Se₃ by over half."], "caution": "Some of these results are doubtful; see the notes after them.", "structure": {"cell": {"a": 11.108, "b": 4.489, "c": 8.715, "beta": 113.47}, "sites": [["Ca", "2a", 0, 0, 0], ["Ca", "4i", 0.3678, 0, 0.3036], ["Au", "4i", 0.0924, 0, 0.4153], ["Au", "4i", 0.2809, 0, 0.9196], ["Al", "4i", 0.332, 0, 0.6584]], "relaxed_in": "r²SCAN", "starting_structure": "a calculated one from the Alexandria database"}, "values": {"sites": {"Ca1": {"Vzz_1e21_V_per_m2": -1.05, "asymmetry": 0.48, "isotope": "43Ca", "quadrupole_coupling_size_MHz": 1.03, "highest_NQR_line_MHz": 0.216}, "Ca2": {"Vzz_1e21_V_per_m2": 1.38, "asymmetry": 0.05, "isotope": "43Ca", "quadrupole_coupling_size_MHz": 1.36, "highest_NQR_line_MHz": 0.292}, "Au1": {"Vzz_1e21_V_per_m2": -19.4, "asymmetry": 0.62, "Vzz_axis": "along b", "isotope": "197Au", "quadrupole_coupling_size_MHz": 257, "highest_NQR_line_MHz": 136}, "Au2": {"Vzz_1e21_V_per_m2": 32.2, "asymmetry": 0.65, "Vzz_axis": "at 82° to its shortest bond (to Al)", "isotope": "197Au", "quadrupole_coupling_size_MHz": 425, "highest_NQR_line_MHz": 227}, "Al": {"Vzz_1e21_V_per_m2": 2.18, "asymmetry": 0.6, "isotope": "27Al", "quadrupole_coupling_size_MHz": 7.73, "highest_NQR_line_MHz": 2.19}}}, "ground_state": {"method": "r²SCAN", "program": "dft", "energy_above_hull_meV_per_atom": 6, "magnetic_order": "none"}, "notes_on_the_results": {"notes": ["By Löwdin's projections in the DFT code, Au1's d orbitals hold 9.62 electrons, and dxy + dx²−y² − (dxz + dyz)/2 − dz² is +0.04, with z along the axis of Vzz; Au2's d orbitals hold 9.68 electrons, and dxy + dx²−y² − (dxz + dyz)/2 − dz² is −0.04, with z along the axis of Vzz. These counts move charge from anions to cations, so they compare only between sites with like neighbours, and to about 0.03 electron. A positive imbalance makes Vzz more positive, but uneven p orbitals, which aren't counted, often outweigh it.", "The gradient at Au1 and Au2 is less sure than the known error says. Those of linear gold(I) were 11 to 38% too small, and those of square-planar gold(III) up to 1.9 mm/s off, most of all where the measured one is near zero.", "At Ca1, Ca2 and Al, a coarser mesh of k-points may change the gradient by up to a quarter, or by 0.04 × 10²¹ V/m² where it is small."]}, "run_times": {"this_property": ["r²SCAN single point with electric field gradients (9 atoms, 2,112 k-points): 52 s on 16 vCPUs (Intel Xeon).", "r²SCAN single point with electric field gradients on a coarser k-mesh as a check (9 atoms, 980 k-points): 73 s on 4 vCPUs (Intel Xeon).", "r²SCAN single point (9 atoms, 480 k-points): 13 s on 16 vCPUs (AMD EPYC).", "Together these used 22 vCPU-minutes."]}}